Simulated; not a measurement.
{"formula": "CaMgBiI", "space_group": "R-3m", "property": "electric field gradients and quadrupole couplings", "method": {"name": "r²SCAN+rVV10", "program": "dft", "known_error": "In our tests on 74 crystals, 83 quadrupole couplings of various elements lay typically 10% from the measured ones, and within 25% four times in five, though small ones can be far off."}, "notes": ["The gradients are for atoms at rest. Vzz is the tensor's principal value of largest size. A coupling is the size of eQVzz/h, for the isotope's tabulated quadrupole moment Q (Stone, IAEA, INDC(NDS)-0833, 2021, and for Bi arXiv:2503.19488). The gradients are calculated with harder PAW data than usual, which can change the gradients at elements other than Bi by about a tenth.", "Spin–orbit coupling is left out, which can move the gradients at and beside Bi and I. In our tests it moved some heavy elements' by next to nothing, and Bi's in Bi₂Se₃ by over half.", "The remaining notes are on the crystal's structure and ground state.", "Without spin–orbit coupling, the gap in r²SCAN+rVV10 of a compound of Pb, Bi or Po can be far wider than the real one, as it is in PbTe and Bi₂Te₃.", "With spin–orbit coupling a gap in r²SCAN+rVV10 is usually too narrow, so it needn't be nearer the real one than the gap without."], "values": {"sites": {"Ca": {"Vzz_1e21_V_per_m2": 0.28, "asymmetry": 0.0, "isotope": "43Ca", "quadrupole_coupling_size_MHz": 0.277, "highest_NQR_line_MHz": 0.059}, "Mg": {"Vzz_1e21_V_per_m2": 0.051, "asymmetry": 0.0, "isotope": "25Mg", "quadrupole_coupling_size_MHz": 0.245, "highest_NQR_line_MHz": 0.074}, "Bi": {"Vzz_1e21_V_per_m2": 6.75, "asymmetry": 0.0, "Vzz_axis": "along c (towards a neighbouring Mg)", "isotope": "209Bi", "quadrupole_coupling_size_MHz": 68.9, "highest_NQR_line_MHz": 11.5}, "I": {"Vzz_1e21_V_per_m2": -5.65, "asymmetry": 0.0, "isotope": "127I", "quadrupole_coupling_size_MHz": 93.9, "highest_NQR_line_MHz": 28.2}}}, "structure": {"cell": {"a": 4.671, "c": 43.374}, "sites": [["Ca", "6c", 0, 0, 0.0895], ["Mg", "6c", 0, 0, 0.3109], ["Bi", "6c", 0, 0, 0.3793], ["I", "6c", 0, 0, 0.2056]], "relaxed_in": "r²SCAN+rVV10", "starting_structure": "a calculated one from the Alexandria database"}, "ground_state": {"method": "r²SCAN+rVV10", "program": "dft", "energy_above_hull_meV_per_atom": 13, "magnetic_order": "none"}, "notes_on_the_results": {"notes": ["By Löwdin's projections, Bi's p orbital along the axis of Vzz holds 1.57 electrons, and the two across it 1.59 each on average. These counts move charge from anions to cations, so they compare only between sites with like neighbours, and to about 0.03 electron. In our tests an imbalance of under 0.2 electron followed the gradient poorly."]}, "run_times": {"this_property": ["r²SCAN+rVV10 single point with electric field gradients (8 atoms, 128 k-points, 800 eV cutoff): 54 s on 4 vCPUs (Intel Xeon).", "r²SCAN+rVV10 single point (8 atoms, 128 k-points): 27 s on 4 vCPUs (Intel Xeon).", "Together these used 5.4 vCPU-minutes."]}}